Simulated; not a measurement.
{"formula": "K2Na3TlCl6", "space_group": "C2/m", "property": "spin–orbit splittings at the band edges", "method": {"name": "r²SCAN with spin–orbit coupling", "program": "dft", "known_error": "In our tests on 11 semiconductors with no atom heavier than tellurium, r²SCAN's split-off energies were typically 5% under the measured ones (in Carrier and Wei, arXiv:cond-mat/0403409), while its gaps are usually too narrow, and its spin splittings have had only one test against measurement (Sakano et al., arXiv:1205.3005)."}, "notes": ["The bands, and so the gap, were made self-consistent with spin–orbit coupling, with no atom moved.", "The crystal has an inversion, which with time reversal keeps every level twofold, so no band's spins are split.", "Coordinates of k are in the reciprocal axes of the conventional cell.", "The remaining notes are on the crystal's structure and ground state.", "Without spin–orbit coupling, the gap in r²SCAN+rVV10 of a halide of Tl or Pb is typically about 10% too narrow.", "With spin–orbit coupling a gap in r²SCAN+rVV10 is usually too narrow, so it needn't be nearer the real one than the gap without."], "values": {"r²SCAN_gap_without_the_coupling_eV": 4.07, "r²SCAN_gap_with_the_coupling_eV": 3.81, "valence_top_at": "near k = (1, 0.08, −0.5)", "conduction_bottom_at": "zone-boundary point k = (0.5, 0.5, 0)", "valence_spin_splitting_meV": 0, "valence_spin_splitting_coefficient_α_eV_Å": 0, "conduction_spin_splitting_meV": 0, "conduction_spin_splitting_coefficient_α_eV_Å": 0}, "structure": {"cell": {"a": 18.413, "b": 4.137, "c": 8.487, "beta": 105.29}, "sites": [["K", "4i", 0.3346, 0, 0.1709], ["Na", "2a", 0, 0, 0], ["Na", "4i", 0.3335, 0, 0.6705], ["Tl", "2c", 0, 0, 0.5], ["Cl", "4i", 0.1611, 0, 0.0959], ["Cl", "4i", 0.1751, 0, 0.5656], ["Cl", "4i", 0.4924, 0, 0.7736]], "relaxed_in": "r²SCAN+rVV10", "starting_structure": "a calculated one from the Alexandria database"}, "ground_state": {"method": "r²SCAN+rVV10", "program": "dft", "energy_above_hull_meV_per_atom": 25, "magnetic_order": "none"}, "notes_on_the_results": {"notes": ["Without the coupling, neither edge is a threefold level that lies clear of the other bands, so no split-off energy is given."]}, "run_times": {"this_property": ["r²SCAN single point, 2 runs (12 atoms): 7 s (36 k-points) and 15 s (135 k-points) on 4 vCPUs (AMD EPYC).", "r²SCAN single point with band energies (12 atoms, 36 k-points, bands at 87 k-points): 4 s on 16 vCPUs (AMD EPYC).", "r²SCAN single point with band energies, 2 runs (12 atoms, 36 k-points): 8 s (bands at 15 k-points) and 11 s (bands at 40 k-points) on 4 vCPUs (AMD EPYC).", "r²SCAN+SOC single point with band energies (12 atoms, 36 k-points, with a search for the band edges over many further k-points): 13 s on 16 vCPUs (Intel Xeon).", "Together these used 7.3 vCPU-minutes."]}}